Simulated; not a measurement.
{"formula": "Tl4Ca3Cl10", "space_group": "I4/mmm", "property": "relaxed structure and formation energy", "method": {"name": "r²SCAN+rVV10", "program": "our DFT code"}, "notes": ["A learned potential took the relaxation's first steps, and DFT finished it. No distortion of lower symmetry was looked for, except any that an order of spins or orbitals brings, so the crystal may be unstable against one.", "The values with spin–orbit coupling rest on a further run, with no atom moved. All the others leave it out. In our tests on six compounds, our DFT code and VASP differed by 0.01 eV per atom on average in the coupling's effect on the formation energy.", "The hull is built from a list of measured and predicted phases of these elements, in the same method. Most of those were relaxed by a learned potential and then loosely by DFT, which in a few left the potential's cell as it was.", "Without spin–orbit coupling, which lowers free atoms of Tl, Pb, Bi and Po, the cohesive energy is too high.", "A label such as Tl1 counts that element's sites, in the structure's order.", "The formation energy is relative to hcp Tl, fcc Ca and Cl₂ molecules.", "Our list of phases has no other structure of this formula, so none was compared.", "Without spin–orbit coupling, the gap in r²SCAN+rVV10 of a halide of Tl or Pb is typically about 10% too narrow.", "With spin–orbit coupling a gap in r²SCAN+rVV10 is usually too narrow, so it needn't be nearer the real one than the gap without."], "structure": {"cell": {"a": 5.286, "c": 36.707}, "sites": [["Tl", "4e", 0, 0, 0.299], ["Tl", "4e", 0, 0, 0.4303], ["Ca", "2a", 0, 0, 0], ["Ca", "4e", 0, 0, 0.1452], ["Cl", "4c", 0, 0.5, 0], ["Cl", "4e", 0, 0, 0.0721], ["Cl", "4e", 0, 0, 0.2176], ["Cl", "8g", 0, 0.5, 0.1406]], "relaxed_in": "r²SCAN+rVV10", "before_relaxation": {"source": "a calculated one from the Alexandria database", "space_group": "I4/mmm", "cell": {"a": 5.387, "c": 37.371}, "sites": [["Tl", "4e", 0, 0, 0.2974], ["Tl", "4e", 0, 0, 0.4308], ["Ca", "2a", 0, 0, 0], ["Ca", "4e", 0, 0, 0.145], ["Cl", "4c", 0, 0.5, 0], ["Cl", "4e", 0, 0, 0.072], ["Cl", "4e", 0, 0, 0.217], ["Cl", "8g", 0, 0.5, 0.1421]]}}, "values": {"formation_energy_eV_per_atom": -2.02, "energy_above_hull_meV_per_atom": 57, "cohesive_energy_eV_per_atom": 3.74, "band_gap_eV": 4.42, "gap_is_direct": true, "least_direct_gap_eV": 4.42, "density_g_per_cm3": 4.18, "volume_Å3_per_atom": 30.16, "magnetic_order": "none", "formation_energy_with_spin_orbit_eV_per_atom": -1.973, "band_gap_with_spin_orbit_eV": 4.05, "least_direct_gap_with_spin_orbit_eV": 4.05, "dimensions_of_bonding": 3, "is_polar": false, "nearest_neighbours_Å": {"Ca–Cl": 2.64, "Tl–Cl": 2.99}, "neighbours": {"Tl1": "5 Cl (1 at 2.99 and 4 at 3.45 Å) [4 more Cl at 3.79 Å]", "Tl2": "12 Cl (4 at 3.68, 4 at 3.71 and 4 at 3.74 Å) [TlCl₁₂ cuboctahedron]", "Ca1 and Ca2": "6 Cl at 2.64 to 2.68 Å [CaCl₆ octahedron, angles 86 to 94°]", "Cl1, Cl2 and Cl4": "2 Ca at 2.64 to 2.68 Å (173 to 180° apart) and 4 Tl at 3.45 to 3.74 Å", "Cl3": "1 Ca at 2.66 Å and 1 Tl at 2.99 Å"}, "lowest_mixture_of_other_formulas": [{"formula": "TlCaCl3", "space_group": "Cmcm", "share_of_atoms": 0.882, "formation_energy_eV_per_atom": -2.191, "structure_is_from": "the Materials Project"}, {"formula": "TlCl", "space_group": "Pm-3m", "share_of_atoms": 0.118, "formation_energy_eV_per_atom": -1.214, "structure_is_from": "the Materials Project"}], "energy_above_that_mixture_meV_per_atom": 57}, "notes_on_the_results": {"notes": ["Through its 5 Cl, Tl1 shares a face with 1 Tl, edges with 4 Ca, and corners with 8 Tl (Tl–Cl–Tl 100 to 175°) and 1 Ca. Through its 12 Cl, Tl2 shares faces with 6 Tl and 8 Ca, and corners with 12 Tl. Through its 6 Cl, Ca1 shares faces with 8 Tl, and corners with 6 Ca (Ca–Cl–Ca 180°). Through its 6 Cl, Ca2 shares faces with 4 Tl, edges with 4 Tl, and corners with 1 Tl and 5 Ca (Ca–Cl–Ca 173 to 180°).", "No moments survive from a start with parallel spins.", "The band gap is direct, at the zone-boundary point k = (0.5, 0, 0.5). The valence bands are as high at a point near k = (0.45, 0, 0.98), to within 0.01 eV. Here k is in the reciprocal axes of the conventional cell."], "on_the_method": {"known_error": "On compounds with a large volume per atom in our tests, it missed measured formation enthalpies by 0.06 eV per atom and volumes by 1.7% on average. Its competing phases and elements may have used any of our builds. Put on one zero, their energies agreed within 0.13 meV per atom in nine of ten, but about one magnetic run in fifty ended in another state."}}, "run_times": {"relaxation_and_ground_state": ["The learned potential PET-MAD, first guess at the structure, which DFT may not use (17 atoms): 10 s on 4 vCPUs (AMD EPYC).", "Our DFT code, r²SCAN+rVV10 single point, 2 runs (17 atoms, 25 k-points): 4 s and 10 s (spin-polarised) on 4 vCPUs (AMD EPYC).", "Our DFT code, r²SCAN+rVV10 relaxation, 2 runs (17 atoms): 12 s (81 k-points, 2 steps) and 18 s (25 k-points, 6 steps) on 16 vCPUs (Intel Xeon).", "Our DFT code, r²SCAN+rVV10 single point with band energies, 3 runs (17 atoms, 25 k-points): from 3 s (bands at 15 k-points) to 5 s (bands at 22 k-points) on 16 vCPUs (AMD EPYC), summing to 13 s.", "Our DFT code, r²SCAN+rVV10+SOC single point with band energies, 2 runs (17 atoms, 25 k-points): 8 s (bands at 9 k-points) and 31 s (with a search for the band edges over many further k-points) on 16 vCPUs.", "Together these used 23 vCPU-minutes."]}}